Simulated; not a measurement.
{"formula": "AgInF6", "space_group": "R-3", "property": "magnetic ground state among collinear orders", "method": {"name": "r²SCAN", "program": "dft", "known_error": "On insulators without a U in our tests, it told rightly whether a magnet has a net moment or is an antiferromagnet in 124 of 135, missed measured ordered moments by 0.4 μB on average, and gave an order to 9 of 22 that really have none. Its competing phases and elements may have used any of our builds. Put on one zero, their energies agreed within 0.13 meV per atom in nine of ten, but about one magnetic run in fifty ended in another state."}, "notes": ["The moments are spins alone, and a site's is that within a sphere whose radius is about 0.4 of its atom's shortest bond."], "caution": "Some of these results are doubtful; see the notes after them.", "structure": {"cell": {"a": 5.139, "c": 14.564}, "sites": [["Ag", "3a", 0, 0, 0], ["In", "3b", 0, 0, 0.5], ["F", "18f", 0.0025, 0.3459, 0.7504]], "relaxed_in": "r²SCAN", "starting_structure": "a calculated one from the Alexandria database"}, "values": {"magnetic_order": "antiferromagnetic", "kind_of_order_is_decided_in_this_method": true, "net_moment_μB_per_formula_unit": 0.0, "site_moments_μB": {"Ag": [0.99, -0.99], "F": [0.15, -0.15]}, "list_of_orders": [{"order": "the ground state's order (spins opposed in none of the Ag–Ag pairs at 5.14 Å and all at 5.69 Å)", "energy_meV_per_magnetic_atom": -8.1}, {"order": "spins opposed in 2/3 of the Ag–Ag pairs at 5.14 Å and 2/3 at 5.69 Å", "energy_meV_per_magnetic_atom": -3.5}, {"order": "spins opposed in 2/3 of the Ag–Ag pairs at 5.14 Å and 1/3 at 5.69 Å", "energy_meV_per_magnetic_atom": -3.2}, {"order": "parallel spins", "energy_meV_per_magnetic_atom": 0}]}, "ground_state": {"method": "r²SCAN", "program": "dft", "energy_above_hull_meV_per_atom": 41}, "notes_on_the_results": {"notes": ["By their coarse meshes of k-points, the list's energies can be several meV off.", "Spins are parallel out to 5.14 Å, and opposed in all of the Ag–Ag pairs at 5.69 Å and in all at 7.67 Å. The spins form alternating (001) layers, 4.9 Å apart.", "This is the lowest state found from five collinear starts. The list's distances and energies, per Ag, are from rougher runs with fewer k-points, on the structure relaxed from parallel spins. With the full k-points, and relaxed only where that promised a gain, this state lies 8.1 meV per Ag below parallel spins. Relaxing this order promised next to no gain, so its structure is the one to which the parallel start relaxed. The list leaves out the state without moments, which lies at +593.", "Without a U, the gap in r²SCAN of a compound with moments on an open d shell can be several times too narrow."]}}